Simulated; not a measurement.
{"formula": "Li4Cu3AcF12", "space_group": "Im-3", "property": "electric field gradients and quadrupole couplings", "method": {"name": "r²SCAN+U (U = 3 eV on Cu)", "program": "dft", "known_error": "In our tests on 74 crystals, none a known magnet or with a U, 83 quadrupole couplings lay typically 10% from the measured ones, but small ones can be far off, and in four salts with nearly degenerate d orbitals Fe's Mössbauer splittings were mostly 1.6 to 3 times too large."}, "notes": ["The gradients are for atoms at rest. Vzz is the tensor's principal value of largest size. A coupling is the size of eQVzz/h, for the isotope's tabulated quadrupole moment Q (Stone, IAEA, INDC(NDS)-0833, 2021).", "The gradients are those of the magnetic state, whose order, uneven filling of the orbitals or slight distortion can give a site a gradient or an asymmetry that the structure's symmetry forbids. Where it makes a site's atoms differ, the largest is given. An NQR line leaves out the hyperfine field of that order, which would split it.", "The values leave out spin–orbit coupling.", "The remaining notes are on the crystal's structure and ground state.", "r²SCAN+U can choose the wrong magnetic order, or give one to a crystal that really has none."], "caution": "Some of these results are doubtful; see the notes after them.", "values": {"sites": {"Li": {"Vzz_1e21_V_per_m2": 0.09, "asymmetry": 0.0, "isotope": "7Li", "quadrupole_coupling_size_MHz": 0.085, "highest_NQR_line_MHz": 0.042}, "Cu": {"Vzz_1e21_V_per_m2": -7.74, "asymmetry": 0.28, "Vzz_axis": "along ⟨100⟩", "isotope": "63Cu", "quadrupole_coupling_size_MHz": 41.2, "highest_NQR_line_MHz": 20.9}, "Ac": {"Vzz_1e21_V_per_m2": 0.0}, "F": {"Vzz_1e21_V_per_m2": 5.32, "asymmetry": 0.07}}}, "structure": {"cell": {"a": 7.504}, "sites": [["Li", "8c", 0.25, 0.25, 0.25], ["Cu", "6b", 0, 0.5, 0.5], ["Ac", "2a", 0, 0, 0], ["F", "24g", 0, 0.1755, 0.3033]], "relaxed_in": "r²SCAN+U (U = 3 eV on Cu)", "starting_structure": "a calculated one from the Alexandria database"}, "ground_state": {"method": "r²SCAN+U", "program": "dft", "energy_above_hull_meV_per_atom": 39, "magnetic_order": "ferromagnetic", "kind_of_order_is_decided_in_this_method": false}, "notes_on_the_results": {"notes": ["By Löwdin's projections, Cu's d orbitals hold 9.41 electrons, and dxy + dx²−y² − (dxz + dyz)/2 − dz² is −0.51, with z along the axis of Vzz. These counts move charge from anions to cations, so they compare only between sites with like neighbours, and to about 0.03 electron. A positive imbalance makes Vzz more positive, but uneven p orbitals, which aren't counted, often outweigh it.", "At Li and F, a coarser mesh of k-points may change the gradient by up to a quarter, or by 0.04 × 10²¹ V/m² where it is small.", "The remaining notes are on the crystal's structure and ground state.", "The lowest calculated mixture of competing phases rests on the fitted energy of Cu, with which that metal's compounds are usually off by 0.1 eV for each of its atoms, and seldom by over 0.3. Alloys and other metal-rich compounds of Cu are left out in r²SCAN+U, and one of them might lower the mixture.", "The magnetic order is undecided, since the lowest states are too close to rank with confidence.", "The electrons with a U may settle in several states, and this is the lowest that a search found in this cell.", "The ground state's Fermi level lies less than 0.1 eV above a gap of about 2.9 eV, with 1 electron between them for every 20 atoms, and less than 0.1 eV below a gap of about 2.7 eV, with 2 holes between them for every 20 atoms. A functional without exact exchange, or a high symmetry, can spread out a carrier that the real crystal traps.", "The crystal comes out as a metal with its U, which suits insulators: a U favours moments, and an order of charges or orbitals that would open a gap can be missed."]}, "run_times": {"this_property": ["r²SCAN+U single point with electric field gradients, 2 runs (20 atoms, spin-polarised): 25 s (864 k-points) and 35 s (8×8×8 k-mesh) on 16 vCPUs.", "r²SCAN+U single point (20 atoms, 8×8×8 k-mesh, spin-polarised): 39 s on 16 vCPUs (Intel Xeon).", "Together these used 26 vCPU-minutes."]}}